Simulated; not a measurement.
{"formula": "HAsO2", "space_group": "Pna2_1", "property": "refractive index and optical absorption", "method": {"name": "r²SCAN+rVV10 by independent particles, moved to HSE06's gap, without excitons, local fields, phonons or spin–orbit coupling", "program": "dft", "known_error": "In our tests on 54 crystals with direct gaps over 1.2 eV, it missed the refractive index measured below the gap by 3% on average, while Abbe numbers were about a quarter too high, and absorption near the edge was often only half the measured."}, "notes": ["Local fields would lower the index and the absorption most for light polarised perpendicular to its chains.", "The remaining notes are on the crystal's structure and ground state.", "The gap in r²SCAN+rVV10 is typically 20 to 30% too narrow, by our tests."], "caution": "The crystal's structure or ground state is in some doubt; see the notes after the results.", "structure": {"cell": {"a": 8.735, "b": 5.002, "c": 4.516}, "sites": [["H", "4a", 0.0222, 0.0252, 0], ["As", "4a", 0.1188, 0.4233, 0.2032], ["O", "4a", -0.0733, 0.9272, 0.6892], ["O", "4a", 0.0681, 0.4605, 0.5839]], "relaxed_in": "r²SCAN+rVV10", "starting_structure": "a calculated one from the Alexandria database"}, "values": {"refractive_index_at_long_wavelengths": 1.82, "electronic_permittivity": 3.32, "refractive_index_at_589_nm": 1.86, "refractive_index_at_589_nm_by_polarisation": {"along a": 1.79, "along b": 1.85, "along c": 1.93}, "birefringence_at_long_wavelengths": 0.129, "birefringence_at_589_nm": 0.141, "abbe_number": 34, "onset_of_direct_absorption_at_1_per_μm_eV": 5.33, "onset_above_band_gap_eV": 0.28, "onset_of_direct_absorption_at_10_per_μm_eV": 5.43, "direct_absorption_at_589_nm_per_μm": 0, "efficiency_of_an_ideal_solar_cell_0.5_μm_thick_by_direct_absorption_percent": 0.0}, "ground_state": {"method": "r²SCAN+rVV10", "program": "dft", "energy_above_hull_meV_per_atom": 17, "magnetic_order": "none"}, "notes_on_the_results": {"notes": ["Every transition is moved up by 0.95 eV, which makes the least direct gap 5.09 eV, as in HSE06. The band gap in HSE06 is 5.06 eV, and without phonons nothing is absorbed between the two.", "The transition across r²SCAN+rVV10's least direct gap, at Γ, is forbidden or nearly so: its Kane energy 2|p|²/m is under 0.01 eV. The first transition at that point whose mean Kane energy is 1 eV or more lies 0.28 eV higher.", "Some polarisation reaches 1 per μm at 5.32 eV, and at 5.54 eV all of them do, a spread of 0.22 eV. By axis, it is first reached at 5.54 eV along a, 5.35 eV along b and 5.32 eV along c.", "Up to 12 eV, the mean ε₂, smoothed by 0.1 eV, has peaks of 4.7 at 6.7 eV, 4.1 at 8.5 eV, 3.8 at 10.2 eV and 2.4 at 11.6 eV.", "The onsets share the error of HSE06's gap. In our tests on crystals other than halides to which it gave 4 to 6 eV, HSE06 missed 14 measured band gaps by 0.4 eV on average, nearly always too narrow, and 28 edges of absorption by as much, either way.", "The remaining notes are on the crystal's structure and ground state.", "The crystal's relaxation moved far from the starting structure."]}, "run_times": {"this_property": ["HSE06 single point with band energies (16 atoms, 32 k-points, bands at 2 k-points): 29 s on 16 vCPUs (AMD EPYC).", "r²SCAN+rVV10 single point with independent-particle optics (16 atoms, 90 k-points, 45-point k-mesh for the optics, 101 bands, k·p interpolation between the k-points): 27 s on 4 vCPUs (AMD EPYC).", "r²SCAN+rVV10 single point with independent-particle optics (16 atoms, 90 k-points, 1 k-point for the optics, 27 empty bands): 19 s on 4 vCPUs (AMD EPYC).", "Together these used 11 vCPU-minutes."]}}